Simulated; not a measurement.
{"formula": "NaSr3PdO6", "space_group": "R-3c", "property": "magnetic moments under pressure", "method": {"name": "r²SCAN, from cells of slightly less and more volume with the shape and atoms relaxed, at 0 K", "program": "dft", "known_error": "In our tests of r²SCAN on three strongly magnetic metals, the net moment's fall with pressure was within 12% of the measured one in two of them, but three times too small in YFe₂, and in 29 crystals whose d ln m/d ln V was 1 or more, another meta-GGA found no magnetic order in half, and typically differed by a factor of two in the rest."}, "notes": ["The remaining notes are on the crystal's structure and ground state.", "Without a U, r²SCAN can turn an insulating oxide or halide with moments into a metal.", "r²SCAN can give a metal moments that are too large, or that the real one lacks, and can choose the wrong order."], "caution": "The crystal's structure or ground state is in some doubt; see the notes after the results.", "structure": {"cell": {"a": 9.581, "c": 11.572}, "sites": [["Na", "6a", 0, 0, 0.25], ["Sr", "18e", 0.3613, 0, 0.25], ["Pd", "6b", 0, 0, 0], ["O", "36f", 0.0229, 0.1804, 0.3993]], "relaxed_in": "r²SCAN", "starting_structure": "a guess, made by putting other elements into another crystal's structure, and relaxing or resizing it with learned potentials"}, "values": {"log_moment_slope_with_log_volume": 0.09, "hydrostatic_bulk_modulus_GPa": 103}, "ground_state": {"method": "r²SCAN", "program": "dft", "energy_above_hull_meV_per_atom": 0, "magnetic_order": "ferromagnetic"}, "notes_on_the_results": {"notes": ["With 2% less and more volume (steps of 0.02 in ln V), and the shape and atoms relaxed, in the same magnetic order, the pressure changes by +2.15 and −1.96 GPa, which is a bulk modulus of 103 GPa. Each 1% of volume changes a by 0.32% and c by 0.36%.", "The integral of the spin density's size, which is 0.10 μB per atom, changes by −0.18% when squeezed and by +0.18% when stretched, so d ln m/d ln V is 0.09. The net moment doesn't change.", "The remaining notes are on the crystal's structure and ground state.", "The Pd ions lie on a symmetry axis and, by a rough count from the net moment, may have their d level partly filled. Uniform strains that split it led to no clearly lower state, but no run started from a Jahn–Teller distortion that alternates from ion to ion. So r²SCAN could have missed a gap that needs such a distortion, or an order of the orbitals or charges.", "The ground state's Fermi level lies about 0.2 eV below a gap of about 2.1 eV, with 2 holes between them for every 22 atoms."]}, "run_times": {"this_property": ["r²SCAN relaxation in a fixed cell, 5 runs (22 atoms, 320 k-points, spin-polarised): from 41 s to 2.0 min (both of those: 3 steps) on 16 vCPUs (Intel Xeon), summing to 5.0 min."]}}